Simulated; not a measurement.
{"formula": "Rb4Y3PuSe8", "space_group": "R-3m", "property": "magnetic ground state among collinear orders", "method": {"name": "r²SCAN+rVV10", "program": "dft", "known_error": "On compounds of Ce, Yb and the actinides in our tests, it told rightly whether a magnet has a net moment or is an antiferromagnet in 29 of 41, and gave moments to 30 of 43 that have no magnetic order."}, "notes": ["The moments are spins alone, and a site's is that within a sphere whose radius is about 0.4 of its atom's shortest bond.", "The values with spin–orbit coupling rest on a further run, with no atom moved and the spins started along c. All the others leave it out. A small change in an actinide's spin doesn't show that the coupling matters little.", "A partly filled 5f shell has several states in r²SCAN, and a calculation can end in one that is up to 0.1 eV per atom above the lowest, with another gap and another ranking of the magnetic orders.", "The moments on plutonium are the spins alone, without the orbital moment, which opposes the spin and is usually as large or larger. The real moments on plutonium, and their order, may be quite different, or they may vanish. With five 5f electrons plutonium's real moment is about 1 μB at most, and with six it is zero, so a larger spin here doesn't mean a larger real moment.", "r²SCAN puts the filled 5f levels of plutonium too high and the empty ones too low, so the real gap may be much wider than r²SCAN's.", "With spin–orbit coupling a gap in r²SCAN+rVV10 is usually too narrow, so it needn't be nearer the real one than the gap without."], "caution": "Some of these results are doubtful; see the notes after them.", "structure": {"cell": {"a": 8.463, "c": 23.649}, "sites": [["Rb", "3a", 0, 0, 0], ["Rb", "9e", 0.5, 0, 0], ["Y", "9d", 0.5, 0, 0.5], ["Pu", "3b", 0, 0, 0.5], ["Se", "6c", 0, 0, 0.2325], ["Se", "18h", 0.1642, 0.8358, 0.1006]], "relaxed_in": "r²SCAN+rVV10", "starting_structure": "a calculated one from the Alexandria database"}, "values": {"magnetic_order": "ferromagnetic", "kind_of_order_is_decided_in_this_method": false, "net_moment_μB_per_formula_unit": 5.0, "magnetisation_T": 0.12, "site_moments_μB": {"Pu": 4.82}, "with_spin_orbit": {"sizes_of_spin_moments_μB": {"Pu": 4.64}, "net_spin_moment_μB_per_formula_unit": 4.85}, "without_it_on_the_same_k_points": {"sizes_of_spin_moments_μB": {"Pu": 4.82}, "net_spin_moment_μB_per_formula_unit": 5.0}, "list_of_orders_from_another_structure_or_filling": [{"order": "spins opposed in 2/3 of the Pu–Pu pairs at 8.47 Å and 2/3 at 9.27 Å", "energy_meV_per_magnetic_atom": -240}, {"order": "spins opposed in 2/3 of the Pu–Pu pairs at 8.47 Å and 1/3 at 9.27 Å", "energy_meV_per_magnetic_atom": -240}, {"order": "parallel spins", "energy_meV_per_magnetic_atom": 0}, {"order": "spins opposed in none of the Pu–Pu pairs at 8.47 Å and all at 9.27 Å", "energy_meV_per_magnetic_atom": 0.3}]}, "ground_state": {"method": "r²SCAN+rVV10", "program": "dft", "energy_above_hull_meV_per_atom": 0}, "notes_on_the_results": {"notes": ["By their coarse meshes of k-points, the list's energies can be several meV off.", "The magnetic order is undecided, since the lowest states are too close to rank with confidence. One of them has opposed spins and no net moment, and the values are for another.", "This is the lowest state found from six collinear starts. The list's distances and energies, per Pu, are from rougher runs with fewer k-points, on the structure to which parallel spins first relaxed. With the two compared states relaxed and with the full k-points, the best other state lies 0.2 meV per Pu higher. In the list, the states at 0 and +0.3 are metals.", "Parallel spins gain 244 meV per Pu on leaving the crystal's symmetry, under which the electrons share a degenerate level's orbitals equally. That comes from filling some of those orbitals rather than others, together with the distortion, and mostly from the filling if the atoms hardly move.", "Spin–orbit coupling, which the search of orders leaves out, splits an f shell's levels by itself, so the real crystal may gain nothing by distorting.", "The list is from before parallel spins gained 244 meV per Pu, so its differences hold much of that gain, and aren't couplings of the spins."]}}